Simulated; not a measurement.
{"formula": "LiCaIrH6", "space_group": "F-43m", "property": "band gap", "method": {"name": "HSE06, without phonons or spin–orbit coupling, but for the values that name the coupling", "program": "dft", "known_error": "In our tests on nine compounds of Pd, Pt or Ir without moments, none an oxide, fluoride or chloride, HSE06 missed the measured gap by 0.3 eV on average, either way."}, "notes": ["If this gap lies between the filled and the empty d levels of Ir, excitations within that shell can absorb light far below it.", "HSE06's band edges were sought on its k-mesh, at points where the ground state's bands lie at or near their edges, and where its own levels pointed to a narrower gap. So a place that symmetry doesn't fix is usually taken from those bands, and is only rough.", "The change that spin–orbit coupling makes to the gap is from HSE06 made self-consistent with it.", "Coordinates of k are in the reciprocal axes of the conventional cell."], "values": {"band_gap_eV": 4.77, "gap_type": "indirect", "valence_top_at": "near k = (0.5, 0.5, 0)", "conduction_bottom_at": "X", "least_direct_gap_eV": 4.9, "least_direct_gap_at": "X", "band_gap_with_spin_orbit_eV": 4.55, "least_direct_gap_with_spin_orbit_eV": 4.61}, "structure": {"cell": {"a": 7.002}, "sites": [["Li", "4a", 0, 0, 0], ["Ca", "4b", 0.5, 0.5, 0.5], ["Ir", "4c", 0.25, 0.25, 0.25], ["H", "24g", 0.0125, 0.25, 0.25]], "relaxed_in": "r²SCAN", "starting_structure": "a calculated one, made by putting other elements into a structure from the Materials Project or the Crystallography Open Database and relaxing it with the learned potential PET-OMat"}, "ground_state": {"method": "r²SCAN", "program": "dft", "energy_above_hull_meV_per_atom": 0, "band_gap_eV": 3.89, "band_gap_with_spin_orbit_eV": 3.6, "magnetic_order": "none"}, "run_times": {"this_property": ["HSE06 single point with band energies, 2 runs (9 atoms, 4×4×4 k-mesh, bands at 1 k-point): 5 to 6 s each on 16 vCPUs (AMD EPYC).", "HSE06+SOC single point with band energies (9 atoms, 4×4×4 k-mesh, bands at 1 k-point): 38 s on 16 vCPUs (Intel Xeon).", "Together these used 13 vCPU-minutes."]}}